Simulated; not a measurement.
{"formula": "Zn3InGa3", "space_group": "P6_3/mmc", "property": "plasma frequency and Fermi velocity", "method": {"name": "r²SCAN", "program": "The DFT code and BoltzTraP2 26.3.1", "known_error": "In our tests on 28 metals, its plasma frequencies missed the measured ones by 13% in the median and were mostly too high, most of all in the magnets Fe and FeSn, at 1.7 and 2.6 times the measured."}, "notes": ["BoltzTraP2 interpolated the bands from 3024 irreducible k-points. The sums over the Fermi surface are at 300 K, without spin–orbit coupling. The plasma frequency is Drude's, unscreened. All electrons are taken to have one mean free path λ, which isn't calculated. Correlations that make electrons heavier are left out."], "structure": {"cell": {"a": 7.88, "c": 4.736}, "sites": [["Zn", "6h", 0.5459, 0.0918, 0.25], ["In", "2c", "1/3", "2/3", 0.25], ["Ga", "6h", 0.8857, 0.7714, 0.25]], "relaxed_in": "r²SCAN", "starting_structure": "a calculated one from the Alexandria database"}, "values": {"plasma_frequency_eV": 6.76, "rms_fermi_velocity_1e5_m_per_s": 9.71, "resistivity_times_mean_free_path_1e-16_ohm_m2": 11.1, "lowest_plasma_frequency_eV": 6.09, "highest_plasma_frequency_eV": 7.94, "resistivity_times_mean_free_path_along_best_axis_1e-16_ohm_m2": 8.55, "resistivity_times_mean_free_path_along_worst_axis_1e-16_ohm_m2": 13.1}, "ground_state": {"method": "r²SCAN", "program": "dft", "energy_above_hull_meV_per_atom": 91, "magnetic_order": "none"}, "notes_on_the_results": {"notes": ["The plasma frequency is 6.09 eV in the ab plane and 7.94 along c, with a root mean square of 6.76. On their own k-mesh, these sums have 0.34 states per eV and atom at the Fermi level.", "The resistivity times λ is 13.1 × 10⁻¹⁶ Ω m² in the ab plane and 8.55 along c, with a harmonic mean of 11.1."]}, "run_times": {"this_property": ["r²SCAN single point with band energies, 12 runs (14 atoms, 225 k-points): from 6 s (bands at 42 k-points) to 93 s (bands at 1,512 k-points) on 16 vCPUs, summing to 6.4 min.", "BoltzTraP2, band interpolation and Boltzmann transport, 6 runs (14 atoms, 8 bands): from 15 s (42 irreducible k-points) to 2.0 min (3,024 irreducible k-points) on 4 vCPUs (AMD EPYC), summing to 3.6 min.", "Together these used 2.0 vCPU-hours."]}}